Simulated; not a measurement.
{"formula": "CsIO3", "space_group": "R3m", "property": "relaxed structure and ground state", "method": {"name": "PBEsol", "program": "dft", "in_general": "The crystal is relaxed with density functional theory in a plane-wave PAW code, using PBEsol, a GGA functional, with spin. DFT starts from a learned potential's guess (PET-MAD or PET-OMat) where that lies near the starting structure, and from the starting structure too where the guess goes far. A few collinear magnetic orders are tried wherever a moment survives, and the relaxation keeps the starting symmetry unless such an order lowers it. All this is at 0 K, for perfectly ordered crystals, without zero-point energy, spin–orbit coupling, a Hubbard U or long-range dispersion forces."}, "values": {"volume_Å3_per_atom": 19.67, "density_g_per_cm3": 5.2, "formation_energy_eV_per_atom": -1.013, "band_gap_eV": 2.76, "least_direct_gap_eV": 2.76, "magnetic_order": "none"}, "structure": {"cell": {"a": 6.517, "c": 8.021}, "sites": [["Cs", "3a", 0, 0, 0], ["I", "3a", 0, 0, 0.482], ["O", "9b", 0.1433, 0.8567, 0.3756]], "relaxed_in": "PBEsol", "starting_structure": "a calculated one from the Open Quantum Materials Database", "before_relaxation": {"space_group": "R3m", "cell": {"a": 6.53, "c": 8.004}, "sites": [["Cs", "3a", 0, 0, 0], ["I", "3a", 0, 0, 0.4803], ["O", "9b", 0.1435, 0.8565, 0.373]]}}, "notes_on_the_results": {"notes": ["Relaxed CsIO₃: space group R3m, 5 atoms in the primitive cell, 19.67 Å³ per atom, 5.20 g/cm³", "Neighbours: Cs has 12 O (3 at 3.17, 6 at 3.29 and 3 at 3.42 Å) [CsO₁₂ cuboctahedron]. I has 3 O at 1.83 Å [IO₃ trigonal pyramid]. O has 1 I at 1.83 Å and 4 Cs (1 at 3.17, 2 at 3.29 and 1 at 3.42 Å).", "Formation energy: −1.013 eV per atom, from bcc Cs (space group Im-3m), solid I₂ (space group Cmce) and O₂ molecules.", "Magnetism: no moments survive from a start with parallel spins.", "Band gap (PBEsol): 2.76 eV, direct, at the zone-boundary point k = (0, 0, 1.5). Here k is in the reciprocal axes of the conventional cell."]}, "run_times": {"this_calculation": ["PBEsol single point, 2 runs (5 atoms): 4 s (108 k-points, spin-polarised) and 12 s (500 k-points) on 4 vCPUs (AMD EPYC).", "PBEsol relaxation (5 atoms, 108 k-points, 6 steps): 8 s on 4 vCPUs (AMD EPYC).", "PBEsol single point with band energies, 2 runs (5 atoms, 108 k-points): 5 s (bands at 14 k-points) and 14 s (bands at 102 k-points) on 4 vCPUs.", "Together these used 2.9 vCPU-minutes."]}}